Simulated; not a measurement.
{"formula": "Ba2BeNpS5", "space_group": "Cmc2_1", "property": "Mössbauer parameters", "of": {"nucleus": "237Np"}, "method": {"name": "r²SCAN+rVV10", "program": "dft", "known_error": "In our tests its isomer shifts missed 6 measured ones by 6 mm/s on average, of a range of 92."}, "notes": ["The parameters are for atoms at rest. They are calculated with harder PAW data than usual. Velocities are for the γ ray of 59.54 keV. The coupling is eQVzz, for the ground level's tabulated quadrupole moment Q of +3886 mb (Stone, IAEA, INDC(NDS)-0833, 2021).", "The isomer shift is against NpAl₂, from the density at the nucleus by a straight line that is fitted to the measured shifts of 6 sites. So few sites, of which only one is in a metal, make the known error itself unsure. The one of Np(VI) was missed by 16 mm/s when it was left out of the fit. We haven't compared this nucleus's calculated couplings with measured ones.", "Spin–orbit coupling is left out, which can move the gradients at and beside Np. In our tests it moved some heavy elements' by next to nothing, and Bi's in Bi₂Se₃ by over half.", "The gradients are those of the magnetic state, whose order, uneven filling of the orbitals or slight distortion can give a site a gradient or an asymmetry that the structure's symmetry forbids.", "The remaining notes are on the crystal's structure and ground state.", "A partly filled 5f shell has several states in r²SCAN, and a calculation can end in one that is up to 0.1 eV per atom above the lowest, with another gap and another ranking of the magnetic orders.", "The ground state's moments on neptunium are the spins alone, without the orbital moments that spin–orbit coupling brings. The real moments on neptunium, and their order, may be quite different, or they may vanish.", "r²SCAN puts the filled 5f levels of neptunium too high and the empty ones too low, so the real gap may be much wider than r²SCAN's.", "With spin–orbit coupling a gap in r²SCAN+rVV10 is usually too narrow, so it needn't be nearer the real one than the gap without.", "r²SCAN+rVV10 can choose the wrong magnetic order, or give one to a crystal that really has none."], "caution": "The crystal's structure or ground state is in some doubt; see the notes after the results.", "structure": {"cell": {"a": 4.067, "b": 17.366, "c": 12.924}, "sites": [["Ba", "4a", 0, 0.1152, 0], ["Ba", "4a", 0, 0.1234, 0.3526], ["Be", "4a", 0, 0.4419, 0.2763], ["Np", "4a", 0, 0.1901, 0.6643], ["S", "4a", 0, 0.0383, 0.6903], ["S", "4a", 0, 0.3028, 0.0247], ["S", "4a", 0, 0.3185, 0.3083], ["S", "4a", 0, 0.34, 0.6748], ["S", "4a", 0, 0.5001, 0.4115]], "relaxed_in": "r²SCAN+rVV10", "starting_structure": "a calculated one from the Alexandria database"}, "values": {"sites": {"Np": {"isomer_shift_mm_per_s": -3, "quadrupole_coupling_mm_per_s": null}}}, "ground_state": {"method": "r²SCAN+rVV10", "program": "dft", "energy_above_hull_meV_per_atom": 43, "magnetic_order": "antiferromagnetic"}, "notes_on_the_results": {"notes": ["At Np the calculation gives a quadrupole coupling eQVzz of +33.19 mm/s, from Vzz = +17.0 at 66° to its shortest bond (to S) and η = 0.67, with Vzz in 10²¹ V/m².", "No quadrupole coupling is given as a value, since the f shell may be partly filled, and this calculation can't be relied on for which of its orbitals are filled.", "No hyperfine field is given, since at Np it usually comes mostly from the 5f electrons' orbital moment, which needs spin–orbit coupling.", "The remaining notes are on the crystal's structure and ground state.", "The ground state's band edges weren't searched for again with spin–orbit coupling, so its gap with that may be too wide."]}, "run_times": {"this_property": ["r²SCAN+rVV10 single point with electric field gradients (36 atoms, 48 k-points, spin-polarised, 800 eV cutoff): 40 min on 16 vCPUs (Intel Xeon)."]}}